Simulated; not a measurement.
{"formula": "Ba2Ag2Au4Al", "space_group": "I4/mmm", "property": "optical response and colour of a metal", "method": {"name": "r²SCAN", "program": "dft", "known_error": "In our tests on 21 metals, its reflectance near 633 nm missed the measured one by 4 percentage points in the median, but by 19 to 28 in copper, TiN and AuAl₂, and in an earlier test by 38 in VN."}, "notes": ["The spectrum is that of independent particles, without local fields or spin–orbit coupling. The free electrons' damping isn't calculated, but taken as 0.1 eV. The transitions between bands are smeared by 0.1 eV, and their lifetimes, which would smooth peaks and dips, are left out.", "A reflectance is a flat surface's at normal incidence, and the colour is that of its mirror reflection in daylight. They and ε are means over polarisations. The film is free-standing and has that mean ε, and the sunlight is AM1.5G. The sphere is far smaller than the wavelength, and a value for a range is a mean over photon energy.", "r²SCAN puts the filled d bands of Ag and Au too high, so any transitions from them begin too low, in a true metal by some tenths of an eV.", "The lowest plasmon is taken as the first energy at which ε₁ rises through zero with an ε₂ under 2, or under 5 if that zero is sharp. The strongest peak of energy loss can lie far higher. Over 8 eV ε₁ often grazes zero, so the plasmon can be many eV wide, and another zero could have counted. Its energy hasn't been tested against measurement."], "structure": {"cell": {"a": 7.02, "c": 8.886}, "sites": [["Ba", "4d", 0, 0.5, 0.25], ["Ag", "4e", 0, 0, 0.3134], ["Au", "8h", 0.262, 0.262, 0], ["Al", "2a", 0, 0, 0]], "relaxed_in": "r²SCAN", "starting_structure": "a calculated one from the Alexandria database"}, "values": {"unscreened_plasma_energy_of_free_electrons_eV": 4.89, "least_unscreened_plasma_energy_over_polarisations_eV": 3.92, "polarisation_of_plasmon_and_onset": "across c", "lowest_plasmon_eV": 10.18, "interband_onset_eV": null, "reflectance_percent": {"450 nm": 52, "550 nm": 54, "633 nm": 57, "650 nm": 58}, "permittivity_at_633_nm": {"ε1": -6.4, "ε2": 12}, "interband_ε2": {"0.5 eV": 22, "0.75 eV": 37, "1 eV": 25, "1.25 eV": 23, "1.5 eV": 20, "2 eV": 11, "3 eV": 7.0, "5 eV": 4.7}, "plasmonic_quality_−ε1/ε2_at_633_nm": 0.55, "colour_CIELAB": {"L*": 78, "a*": 1, "b*": 1, "C*": 1}, "sunlight_absorbed_by_an_opaque_piece_percent": 38, "daylight_through_a_10_nm_film_percent": 36, "width_of_hyperbolic_range_eV": 0.0, "absorption_of_a_small_sphere_in_water_um2_per_um3": {"400 to 700 nm": 26, "700 to 1350 nm": 6.5}, "mean_interband_ε2_from_800_to_2500_nm": 26}, "ground_state": {"method": "r²SCAN", "program": "dft", "energy_above_hull_meV_per_atom": 112, "magnetic_order": "none"}, "notes_on_the_results": {"notes": ["The free electrons' plasma energy is 4.89 eV (5.3 across c and 3.9 along c). The plasmon is given for light polarised across c, where the crystal conducts best. That polarisation's ε₁ first rises through zero at 3.74 eV, but with an ε₂ of 3.8 that is too damped to count as a plasmon. With such a loss a zero counts only if its width is under a fifth of its energy, and this one's width is 1.23 eV. The lowest zero that is sharp, or has little loss, is the plasmon at 10.18 eV.", "Up to 8 eV, the mean ε₂ of the transitions between bands has local peaks of 37 at 0.8 eV and 5.3 at 5.4 eV. For light polarised across c, the ε₂ of the transitions between bands is already over 1 at 0.3 eV, the lowest energy that is looked at, so no onset is given. A clear window, in which it stays under 1 just above the plasmon, is looked for only where the plasmon lies under 5 eV.", "At 633 nm, by axis, ε is −9.1 + 13i across c and −0.94 + 8.3i along c. Depending on the polarisation, it reflects 64% across c and 42% along c, a contrast of 22 points.", "Between 0.5 and 5 eV, a small sphere of it in water absorbs with its most prominent peak at 3.52 eV, where its cross-section for each volume is 76 μm² per μm³ and ε is −1.9 + 3.6i for the polarisation that absorbs most. The sphere's plasmon needs ε₁ near −3.5 and a small ε₂.", "From 2.15 eV to 2.83 eV, ε₁ is negative for one polarisation and positive for another, and that is the widest of several such stretches. But to count as hyperbolic it has to be larger in size than ε₂ in both, and no such range is 0.05 eV wide. Within that stretch it comes nearest at 2.64 eV, where ε is −6.4 + 8.0i across c and 1.7 + 9.1i along c."]}, "run_times": {"this_property": ["r²SCAN single point with independent-particle optics (9 atoms, 7×7×7 k-mesh, 142 bands, k·p interpolation between the k-points): 2.7 min on 4 vCPUs (Intel Xeon)."]}}